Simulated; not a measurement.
{"formula": "AgCoS2", "space_group": "P6_3/mmc", "property": "Bader charges", "method": {"name": "r²SCAN, with Bader's analysis of the density", "program": "our DFT code", "known_error": "In our tests on over 100 crystals, our DFT code's and VASP's mean charges of an element differed by 0.01 e in the median, and by about 0.3 e at most, in perchlorates, where our DFT code's match a calculation with all the electrons."}, "notes": ["A Bader charge is not an oxidation state: in a salt it's usually smaller, and in an alloy it also counts how the atoms share the space.", "Our own script averages the atoms' charges, and gives any maximum of the density on a bond between two like atoms of a non-metal or metalloid to those atoms.", "The remaining notes are on the crystal's structure and ground state.", "r²SCAN puts Cu's and Ag's filled d levels too high, so such a compound's gap is typically 0.6 to 1.1 eV too narrow, and can close."], "structure": {"cell": {"a": 3.348, "c": 14.136}, "sites": [["Ag", "2c", "1/3", "2/3", 0.25], ["Co", "2a", 0, 0, 0], ["S", "4f", "1/3", "2/3", 0.0813]], "relaxed_in": "r²SCAN", "starting_structure": "a calculated one from the Alexandria database"}, "values": {"mean_charges_e": {"Ag": 0.31, "Co": 0.82, "S": -0.56}, "mean_basin_volumes_Å3": {"Ag": 22.4, "Co": 9.0, "S": 18.6}}, "ground_state": {"method": "r²SCAN", "program": "our DFT code", "energy_above_hull_meV_per_atom": 0, "magnetic_order": "none"}, "run_times": {"this_property": ["Our DFT code, r²SCAN single point with Bader charges (8 atoms, 363 k-points): 11 s on 4 vCPUs (AMD EPYC)."]}}